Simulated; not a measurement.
{"title": "Selective deposition: a molecule's loss from a full layer of IMe [1,3-dimethylimidazol-2-ylidene] on bare TiN(100), by H₂ [hydrogen]", "notation": "A star marks what is bound to the surface. Where an atom or a bond is called the face's, it may be the layer's.", "scope": "Only a few sorts of loss were searched, and “the by-product” is whatever leaves the layer. The co-reactant has to react within the layer. Any that splits elsewhere on the metal and diffuses in is left out. No other isomer of what leaves was searched.", "series": [{"series": "Selective deposition: a molecule's loss from a layer of IMe [1,3-dimethylimidazol-2-ylidene] on each surface, by H₂ [hydrogen]", "what_changes": "the surface"}, {"series": "Selective deposition: a molecule's loss from a layer of each inhibitor on bare TiN(100), by H₂ [hydrogen]", "what_changes": "the inhibitor"}, {"series": "Selective deposition: a molecule's loss from a layer of IMe [1,3-dimethylimidazol-2-ylidene] on bare TiN(100), by each co-reactant", "what_changes": "the co-reactant"}], "method": {"slab": "The slab was cut from the bulk crystal, with 4 atomic layers. The lowest 2 are held at the bulk's places. Its pattern was then repeated in a wider cell. It carries a layer of C₅H₇N₂ from IMe, held by C–Ti bonds (IMe → C₅H₇N₂* + ½ H₂), with 6 in the cell, or 3.4 per nm². Learned potentials proposed that packing, and it's full by our own criterion. For each sort of loss up to three molecules were tried, from the half that the potential finds better held (or the nearest pairs, for a disulfide), and the easiest is given. A weaker one may go sooner, and the last ones later. For this record DFT relaxed all but the 80 held atoms of the slab's 244 (Ti₈₀C₃₀H₄₂N₉₂), in a periodic cell of 13.36 by 13.36 Å at 90° (1.78 nm²) that is 27.5 Å high.", "dft": "Plane-wave PAW DFT, with a cutoff of 510 eV (around which the plane waves fade out), a 2×2 mesh of k-points shifted from Γ by 0.5 and 0.5 of a step, Gaussian smearing of 0.2 eV and a dipole correction. Each gas is one molecule in a box, at the same cutoff. Structures were converged on r²SCAN+rVV10's own forces, to 0.03 eV/Å unless a doubt says otherwise, by our optimiser, in which a learned potential only chooses the next point. Each energy is then a single point with a search for lower electronic states, magnetic ones included. The values in optB88-vdW, rev-vdW-DF2 and RPBE are such single points on r²SCAN+rVV10's structures, and not those methods' own minima or saddles. RPBE has no dispersion term, so can put a state that dispersion binds, as it does a large adsorbed molecule, far too high.", "search_for_poses": "The bound state is the lowest unreacted one that the searches for reactions met, so only places near the reacting sites were tried.", "search_for_reactions": "The sorts of reaction were chosen by rule, from the molecule's groups and the face's sites. Each was searched with the potential PET-MAD (PET-MAD-S 1.6, learned from r²SCAN without spin), with D3(BJ) added, from many docked starts at a few sites of each kind, by climbing from half-made bonds and by driving them. DFT followed the likeliest paths of the likeliest sorts, going by their tops and by how firmly their products are held. A product is its own path's, and a lower one may lie at another site. A saddle has a negative curvature in DFT, and was followed down on both sides. No barrier was searched for between the gas, the bound state and a path's own start. A lower path, or another reaction altogether, may exist.", "warnings": "The optimiser's points go through the program's interface for dynamics, which can warn of a trajectory's energy whenever the search jumps to an unrelated structure. A real change of electronic state at a given structure shows against its single point, and is then listed as a doubt.", "states": "All of these are r²SCAN+rVV10's, unless a key names another method. An atom's number is its place in the cell, and a bonded neighbour is any atom within about 1.3 times the sum of the covalent radii, which at a saddle can be a mere contact. Energies count from the surface before the step, with any arriving gas far away. An imaginary wavenumber is from DFT's curvature along a direction that the optimiser's model gave, so its size is a lower limit. Where a molecule has no bound empty level, its LUMO is a state of its box. The dipole is the whole cell's, and is positive where its positive end is on top. Lists of vibrations hold the other atoms still, and so can give a smaller imaginary one. Positions are those of the molecule and the atoms that hold it, with the vacuum along +z."}, "known_errors": ["This method's transition states missed our check against measurements: r²SCAN+rVV10 put 18 of 19, mostly of small molecules on silicon and metals, lower against the gas than experiments do, and was off by 0.38 eV on average (76% of their mean size, or 3.7 decades in a rate at 250 °C), and rev-vdW-DF2 by 0.30 eV (59%). A second check judged r²SCAN+rVV10's mean errors by pass marks that we fixed beforehand. Its measurements are mostly of small molecules, and its desorptions mostly of weakly bound ones, near 200 K. The 55 free-energy barriers to desorption from metals were 22% off, mostly too high, which passes, but is no better than guessing one value for all (rev-vdW-DF2 was 30% off, mostly too low, and misses). Without Au and Ag r²SCAN+rVV10's error is 32%, which would miss. The 31 on bare oxides and graphite were 18% off, which passes (rev-vdW-DF2 was 29% off, and misses). The 20 prefactors of desorption were 1.5 decades off, mostly too high, which only just passes, but is no better than guessing one value for all. The 16 free-energy barriers to a first reaction on metals were 26% off, mostly too low, which misses (rev-vdW-DF2 was 26% off, mostly too low, and misses). The 14 free-energy barriers to a layer's decomposition on metals were 51% off, mostly too high, which misses, and is no better than guessing one value for all (rev-vdW-DF2 was 50% off, and misses). The worst was four times too high, in a perfect layer that left its fragments no free site, and 3 more layers gave no value. The 10 chances that a precursor reacts at a collision were 4.2 decades off, too high in 8, which misses, and is no better than guessing one value for all (rev-vdW-DF2 was 4.0 decades off, too high in 8, and misses). About half of those references are our estimates from the dose that saturates a face, whereas the calculation is for its best site. The 12 chances that H₂ or CH₄ reacts at a collision with a metal were 1.6 decades off, too high in 12, which passes (rev-vdW-DF2 was 1.0 decades off, too high in 10, and passes). The 43 full layers' densities were 27% off, which misses. On metals the outcome was right for 42 of 43 molecules that react on heating, and 18 of 27 that leave whole, which misses. Another 5 of its slowest cases hadn't ended. No rate was checked for a precursor of Mo, Ru or Hf, on a native oxide, or for any precursor on a layer.", "Outside the rates, energies are electronic ones, extrapolated to no smearing, with no zero-point, thermal or entropy terms and no spin–orbit coupling. They hold for this slab and coverage, and the slab's size wasn't varied for this case.", "The layer is one small, perfect patch, and its neighbours' rearranging adds noise to every energy. A molecule beside a gap, a step or an earlier loss may go much sooner. One that has made further bonds to the face or to its neighbours, which this layer leaves out, may go much later.", "These are calculated steps on ideal slabs, and no forecast of whether or where a film grows, even where the methods agree. A rule that we built on such steps called 22 of 50 published cases of selective deposition rightly (44%), where always saying “no selectivity” gets 25."], "binding": {"value": {"quantity": "adsorption energy, which is negative where it binds. With its sign turned it's the barrier to desorption, if none lies in the way of adsorption", "eV": {"r²SCAN+rVV10": -0.08, "optB88-vdW": -0.1, "rev-vdW-DF2": -0.08, "RPBE": 0.03}, "agreement": "The slab's 3 methods with dispersion agree on the sign, and span 0.02 eV, about a value near zero."}, "held_by": "no bond or hydrogen bond, going by distances", "shortest_distances_Å": {"its H to the face's H": 2.38}, "states": {"the surface alone": {"bonded_neighbours_Å": {"H200": "C192 1.08", "H201": "C194 1.09"}, "bader_charges_e": {"H200": 0.05, "H201": -0.02}, "work_function_eV": 1.55, "dipole_e_Å": 0.93}, "the free molecule": {"bonded_neighbours_Å": {"H245": "H246 0.74"}, "bader_charges_e": {"H245": 0.0}, "homo_lumo_gap_eV": {"r²SCAN+rVV10": 10.91}}, "the bound molecule": {"bonded_neighbours_Å": {"H200": "C192 1.08", "H201": "C194 1.09", "H245": "H246 0.75"}, "bader_charges_e": {"H200": 0.06, "H201": -0.02, "H245": 0.02, "sum over the atoms from the gas": -0.01}, "work_function_eV": 1.56, "dipole_e_Å": 0.92}}, "vibrations": {"method": "r²SCAN+rVV10, harmonic, with imaginary wavenumbers written as negative", "moving_atoms": "H2", "zero_point_energy_less_the_reactants_eV": 0.05, "wavenumbers_per_cm": [4357, 273, 251, 160, 144, 114]}, "positions_Å": "C192 7.65 -1.50 16.61; C194 6.95 -0.12 14.64; H200 7.30 -0.75 17.30; H201 6.00 0.07 15.14; H245 4.93 0.50 17.22; H246 4.81 0.52 17.95"}, "reactions": [{"sort": "the group's replacement by the co-reactant", "equation": "C₅H₇N₂* + H₂ → IMe + H*", "reacting_bonds": {"where_the_path's_search_began": "at a Ti atom bonded to five N, for the first molecule that was tried", "bonds_to_form": ["H246–C180"], "bonds_to_break": ["H245–H246"], "pairs_that_the_search_drew_together": ["H245–Ti123"], "bonds_free_to_break_or_stay": ["C180–Ti132", "C181–Ti121"]}, "outcome": "One saddle was found on the path.", "doubts": ["Some of these results are doubtful; see the notes after them."], "values": [{"quantity": "barrier, from the bound molecule to the highest saddle", "eV": {"r²SCAN+rVV10": 0.91, "optB88-vdW": 1.01, "rev-vdW-DF2": 0.93, "RPBE": 1.09}, "agreement": "The slab's 3 methods with dispersion span 0.10 eV, or 11% of r²SCAN+rVV10's value."}, {"quantity": "energy of the highest saddle, from the reactants apart", "eV": {"r²SCAN+rVV10": 0.84, "optB88-vdW": 0.9, "rev-vdW-DF2": 0.85, "RPBE": 1.12}, "agreement": "The slab's 3 methods with dispersion agree on the sign, and span 0.06 eV, or 7% of r²SCAN+rVV10's value. RPBE, without dispersion, has the same sign as r²SCAN+rVV10."}, {"quantity": "reaction energy with all the products on the surface, from the reactants apart", "eV": {"r²SCAN+rVV10": 0.13, "optB88-vdW": 0.18, "rev-vdW-DF2": 0.18, "RPBE": 0.35}, "agreement": "The slab's 3 methods with dispersion agree on the sign, and span 0.05 eV, or 38% of r²SCAN+rVV10's value. RPBE, without dispersion, has the same sign as r²SCAN+rVV10."}, {"quantity": "reaction energy with the by-product in the gas, from the reactants apart", "eV": {"r²SCAN+rVV10": 1.91, "optB88-vdW": 1.98, "rev-vdW-DF2": 1.74, "RPBE": -0.53}, "agreement": "The slab's 3 methods with dispersion agree on the sign, and span 0.24 eV, or 13% of r²SCAN+rVV10's value. RPBE, without dispersion, has the opposite sign to r²SCAN+rVV10."}, {"quantity": "desorption energy of the by-product, which includes the surface's relaxation afterwards, with no barrier searched for", "eV": {"r²SCAN+rVV10": 1.78, "optB88-vdW": 1.8, "rev-vdW-DF2": 1.56, "RPBE": -0.88}, "agreement": "The slab's 3 methods with dispersion agree on the sign, and span 0.24 eV, or 13% of r²SCAN+rVV10's value. RPBE, without dispersion, has the opposite sign to r²SCAN+rVV10."}], "states": [{"state": "the path's start", "is": "a minimum", "energy_eV": 0.41, "lengths_Å": {"H246–C180": 2.61, "H245–H246": 0.76, "H245–Ti123": 2.03, "C180–Ti132": 2.22, "C181–Ti121": 2.28}, "bonded_neighbours_Å": {"Ti121": "N156 2.11, N157 2.12, N151 2.12, N150 2.13, N101 2.16, C181 2.28", "Ti123": "N103 2.02, N155 2.11, N156 2.12, N158 2.12, N159 2.13, H245 2.03, H246 2.05", "Ti132": "N150 2.10, N149 2.11, N156 2.12, N155 2.14, N112 2.17, C180 2.22", "C180": "H188 1.09, H187 1.10, N179 1.47, Ti132 2.22", "C181": "N179 1.36, N176 1.37, Ti121 2.28", "H245": "H246 0.76, Ti123 2.03", "H246": "H245 0.76, Ti123 2.05"}, "bader_charges_e": {"Ti121": 1.93, "Ti123": 1.82, "Ti132": 1.94, "C180": 0.02, "C181": 0.74, "H245": -0.02, "H246": -0.01, "sum over the atoms from the gas": -0.04}, "work_function_eV": 1.53, "dipole_e_Å": 0.94, "other_bonds_since_the_reactants": "Ti123–H246 formed"}, {"state": "the saddle", "is": "a saddle", "energy_eV": 0.84, "lengths_Å": {"H246–C180": 1.53, "H245–H246": 0.92, "H245–Ti123": 1.91, "C180–Ti132": 2.4, "C181–Ti121": 2.3}, "angles_deg": {"H245–H246–C180": 160, "Ti132–C180–H246": 73}, "imaginary_wavenumber_per_cm": 802, "bonded_neighbours_Å": {"Ti121": "N156 2.10, N157 2.12, N151 2.12, N150 2.13, N101 2.16, C181 2.30", "Ti123": "H245 1.91, N103 2.06, N156 2.12, N155 2.12, N158 2.12, N159 2.13", "Ti132": "N112 2.07, N149 2.11, N150 2.12, N156 2.12, N155 2.12, C180 2.40", "C180": "H187 1.09, H188 1.10, N179 1.45, Ti132 2.40", "C181": "N179 1.36, N176 1.37, Ti121 2.30", "H245": "H246 0.92, Ti123 1.91", "H246": "H245 0.92"}, "bader_charges_e": {"Ti121": 1.93, "Ti123": 1.86, "Ti132": 1.89, "C180": 0.05, "C181": 0.73, "H245": -0.39, "H246": 0.25}, "work_function_eV": 1.54, "dipole_e_Å": 0.94}, {"state": "the path's end", "is": "a minimum", "energy_eV": 0.13, "lengths_Å": {"H246–C180": 1.1, "H245–H246": 1.82, "H245–Ti123": 1.75, "C180–Ti132": 2.86, "C181–Ti121": 2.3}, "bonded_neighbours_Å": {"Ti121": "N156 2.10, N150 2.12, N157 2.13, N151 2.14, N101 2.15, C181 2.30", "Ti123": "H245 1.75, N156 2.12, N158 2.12, N155 2.12, N159 2.12, N103 2.14", "Ti132": "N112 1.99, N149 2.10, N156 2.11, N150 2.11, N155 2.11", "C180": "H187 1.09, H188 1.10, H246 1.10, N179 1.45", "C181": "N176 1.36, N179 1.36, Ti121 2.30", "H245": "Ti123 1.75", "H246": "C180 1.10"}, "bader_charges_e": {"Ti121": 1.92, "Ti123": 1.89, "Ti132": 1.84, "C180": 0.32, "C181": 0.75, "H245": -0.53, "H246": 0.12}, "work_function_eV": 1.49, "dipole_e_Å": 0.99}, {"state": "the surface after the step", "is": "a minimum", "lengths_Å": {"H245–Ti123": 1.75}, "bonded_neighbours_Å": {"Ti121": "N101 1.98, N156 2.09, N157 2.09, N151 2.10, N150 2.12", "Ti123": "H245 1.75, N155 2.10, N156 2.12, N158 2.14, N159 2.14, N103 2.17", "Ti132": "N112 1.98, N149 2.10, N150 2.10, N156 2.11, N155 2.11", "H245": "Ti123 1.75"}, "bader_charges_e": {"Ti121": 1.87, "Ti123": 1.89, "Ti132": 1.86, "H245": -0.52}, "work_function_eV": 1.84, "dipole_e_Å": 0.65}, {"state": "the leaving gas", "is": "a molecule of C₅H₈N₂", "lengths_Å": {"H246–C180": 1.09}, "bonded_neighbours_Å": {"C180": "H246 1.09, H187 1.09, H188 1.09, N179 1.45", "C181": "N176 1.36, N179 1.36", "H246": "C180 1.09"}, "bader_charges_e": {"C180": 0.41, "C181": 0.79, "H246": 0.05}, "homo_lumo_gap_eV": {"r²SCAN+rVV10": 4.91}}], "vibrations_at_its_top": {"method": "r²SCAN+rVV10, harmonic, with imaginary wavenumbers written as negative", "moving_atoms": "C5H9N2", "zero_point_energy_less_the_reactants_eV": 0.12, "wavenumbers_per_cm": [3267, 3244, 3126, 3111, 3101, 3030, 2944, 1938, 1593, 1516, 1488, 1478, 1459, 1446, 1406, 1364, 1361, 1316, 1250, 1230, 1178, 1144, 1126, 1113, 1077, 1074, 1037, 1019, 802, 776, 709, 670, 649, 641, 628, 530, 497, 386, 326, 265, 257, 216, 207, 174, 139, 104, 74, -792]}, "positions_Å": {"the saddle": "N101 0.01 0.00 10.26; N103 -1.34 -4.00 10.22; N112 -2.67 -1.33 10.24; Ti121 -0.01 -0.01 12.42; Ti123 -1.34 -4.01 12.29; Ti132 -2.66 -1.34 12.31; N149 -4.65 -0.65 12.31; N150 -2.02 0.68 12.37; N151 0.68 2.00 12.37; N155 -3.35 -3.35 12.31; N156 -0.65 -2.01 12.31; N157 2.00 -0.66 12.37; N158 -2.01 -6.02 12.39; N159 0.67 -4.69 12.40; C175 1.65 1.16 15.61; N176 0.46 0.36 15.73; C177 -0.06 0.02 16.95; C178 -1.18 -0.70 16.70; N179 -1.31 -0.78 15.33; C180 -2.43 -1.45 14.70; C181 -0.28 -0.14 14.69; H182 1.62 1.96 16.35; H183 2.54 0.56 15.77; H184 1.66 1.63 14.62; H185 0.40 0.31 17.88; H186 -1.91 -1.14 17.36; H187 -2.93 -2.01 15.50; H188 -3.19 -0.69 14.42; H245 -1.56 -3.63 14.14; H246 -1.90 -2.77 14.16", "the surface after the step": "N101 0.01 0.00 10.25; N103 -1.34 -4.01 10.22; N112 -2.67 -1.33 10.24; Ti121 0.00 -0.01 12.23; Ti123 -1.35 -3.99 12.39; Ti132 -2.66 -1.33 12.22; N149 -4.64 -0.65 12.31; N150 -2.01 0.65 12.38; N151 0.68 1.98 12.34; N155 -3.35 -3.33 12.31; N156 -0.66 -1.99 12.36; N157 1.99 -0.66 12.34; N158 -2.01 -6.02 12.37; N159 0.67 -4.69 12.39; H245 -1.58 -3.81 14.11"}, "notes_on_the_results": {"doubts": ["The path's start lies 0.41 eV above the reactants apart. No path up to it was converged, so a higher saddle may lie there."]}}], "rates": {"about": "Rates are by transition-state theory, from each named method's energies on r²SCAN+rVV10's structures, with a value for each temperature. The spread is the range of the methods' logarithms. rev-vdW-DF2 and optB88-vdW are close kin, so their agreement shows little. Gases are ideal, with their translation, rigid rotation, symmetry number and spin. Calculated vibrations are r²SCAN+rVV10's harmonic ones, of the whole molecule and of the surface's light atoms that it engages. A small imaginary one counts as real, and any under 50 cm⁻¹ is raised to that. Every site is taken to cover 0.2 nm², to match the calculated one, to ignore its neighbours and to trap each molecule that strikes it while it's empty. Desorption follows from that by detailed balance. “At once” marks a constant over kT/h, about 10¹³ s⁻¹, where this theory fails and no spread is given. A reaction's rate is how fast an unreacted site is converted for good, if that were its only reaction. A layer's group that leaves as a molecule counts as lost only once it's in the gas. The rate includes the wait for a molecule, so it can't exceed the collisions, and methods that all reach that limit may still differ on the barrier. Tunnelling, other conformers and a weakly bound molecule's free gliding are left out, so the spread isn't the whole error. These are single steps on an ideal face, and not rates of growth.", "celsius": [150, 250, 350, 450], "gas_pressure_Pa": 10, "log10_collisions_with_a_site_per_second": [5.3, 5.2, 5.2, 5.1], "the_whole_molecule": {"vibrations": "calculated", "entropy_of_adsorption_J_per_mol_K_at_250_C_and_1_bar": -75, "desorption": {"log10_rate_constant_per_second": {"r²SCAN+rVV10": ["at once", "at once", 13.0, 13.0], "rev-vdW-DF2": ["at once", "at once", 13.0, 13.0], "optB88-vdW": [12.7, 12.8, 12.8, 12.8], "spread": [null, null, 0.2, 0.2]}}, "log10_share_of_sites_taken_if_it_did_not_react": {"r²SCAN+rVV10": [-7.8, -7.8, -7.8, -7.8], "rev-vdW-DF2": [-7.8, -7.8, -7.8, -7.8], "optB88-vdW": [-7.5, -7.6, -7.6, -7.6], "spread": [0.3, 0.2, 0.2, 0.2]}}, "reactions": [{"equation": "C₅H₇N₂* + H₂ → IMe + H*", "vibrations": "calculated", "over_its_transition_state_from_the_bound_molecule": {"log10_prefactor_per_second_at_250_C": 10.3, "arrhenius_activation_energy_eV_at_250_C": {"r²SCAN+rVV10": 0.88, "rev-vdW-DF2": 0.9, "optB88-vdW": 0.98}, "log10_rate_constant_per_second": {"r²SCAN+rVV10": [-0.3, 1.8, 3.1, 4.1], "rev-vdW-DF2": [-0.4, 1.6, 3.0, 4.0], "optB88-vdW": [-1.4, 0.9, 2.4, 3.5], "spread": [1.1, 0.9, 0.7, 0.6]}}, "log10_reverse_rate_constant_per_second": {"r²SCAN+rVV10": [5.6, 7.0, 7.9, 8.6], "rev-vdW-DF2": [6.0, 7.3, 8.1, 8.8], "optB88-vdW": [5.4, 6.8, 7.7, 8.4], "spread": [0.6, 0.5, 0.4, 0.4]}, "desorption_of_its_by_product": {"log10_prefactor_per_second_at_250_C": 19.2, "arrhenius_activation_energy_eV_at_250_C": {"r²SCAN+rVV10": 1.66, "rev-vdW-DF2": 1.43, "optB88-vdW": 1.67}, "log10_rate_constant_per_second": {"r²SCAN+rVV10": [-0.5, 3.2, 5.8, 7.6], "rev-vdW-DF2": [2.1, 5.4, 7.6, 9.2], "optB88-vdW": [-0.7, 3.1, 5.7, 7.5], "spread": [2.8, 2.3, 1.9, 1.7]}}, "log10_chance_that_a_colliding_molecule_reacts_before_it_leaves": {"r²SCAN+rVV10": [-19.5, -15.0, -12.0, -9.9], "rev-vdW-DF2": [-17.4, -13.3, -10.7, -9.1], "optB88-vdW": [-20.2, -15.6, -12.5, -10.3], "spread": [2.8, 2.3, 1.8, 1.2]}, "log10_rate_per_site_per_second": {"r²SCAN+rVV10": [-14.3, -9.8, -6.8, -4.7], "rev-vdW-DF2": [-12.1, -8.1, -5.5, -4.0], "optB88-vdW": [-15.0, -10.4, -7.3, -5.2], "spread": [2.9, 2.3, 1.8, 1.2]}}]}, "run_times": ["r²SCAN+rVV10 relaxation, with the learned potential PET-MAD choosing the steps, 7 runs (231 to 246 atoms): 342 to 1,145 s each on 16 vCPUs (AMD EPYC, Intel Xeon).", "r²SCAN+rVV10 single point, with a search for lower electronic states, 13 runs (231 to 246 atoms): 1,278 to 5,412 s each on 16 vCPUs (AMD EPYC, Intel Xeon).", "r²SCAN+rVV10 relaxation of a molecule in the DFT code, with the learned potential PET-MAD choosing the steps, 3 runs (2 to 15 atoms): 15 to 56 s each on 8 vCPUs (AMD EPYC, Intel Xeon).", "r²SCAN+rVV10 single point of a molecule in the DFT code, with a search for lower electronic states, 3 runs (2 to 15 atoms): 15 to 42 s each on 8 vCPUs (AMD EPYC, Intel Xeon).", "search for the step's paths with the learned potential PET-MAD and D3(BJ) (246 atoms): 7,136 s on 32 vCPUs (AMD EPYC).", "r²SCAN+rVV10 search for saddles and their ends in the DFT code, with the learned potential PET-MAD choosing the steps, 2 runs (246 atoms): 7,257 to 8,610 s each on 16 vCPUs (Intel Xeon).", "anneals by molecular dynamics, and relaxations with a learned potential, and not DFT, 2 runs (231 atoms): 58 to 88 s each on one shared H100.", "rev-vdW-DF2 single point of a molecule in the DFT code, with a search for lower electronic states, 3 runs (2 to 15 atoms): 9 to 79 s each on 8 vCPUs (AMD EPYC, Intel Xeon).", "optB88-vdW single point of a molecule in the DFT code, with a search for lower electronic states, 3 runs (2 to 15 atoms): 10 to 65 s each on 8 vCPUs (AMD EPYC, Intel Xeon).", "RPBE single point of a molecule in the DFT code, with a search for lower electronic states, 3 runs (2 to 15 atoms): 5 to 40 s each on 8 vCPUs (AMD EPYC, Intel Xeon).", "rev-vdW-DF2 single point, with a search for lower electronic states (244 atoms): 618 s on 16 vCPUs (Intel Xeon).", "optB88-vdW single point, with a search for lower electronic states (244 atoms): 907 s on 16 vCPUs (Intel Xeon).", "RPBE single point, with a search for lower electronic states (244 atoms): 520 s on 16 vCPUs (AMD EPYC).", "rev-vdW-DF2 single points on 4 structures in the DFT code, with a search for lower electronic states, 2 runs (246 atoms): 1,832 to 3,769 s each on 16 vCPUs (Intel Xeon).", "optB88-vdW single points on 4 structures in the DFT code, with a search for lower electronic states, 2 runs (246 atoms): 4,037 to 6,680 s each on 16 vCPUs (AMD EPYC, Intel Xeon).", "RPBE single points on 4 structures in the DFT code, with a search for lower electronic states, 2 runs (246 atoms): 2,503 to 3,003 s each on 16 vCPUs (AMD EPYC, Intel Xeon).", "r²SCAN+rVV10 force constants by finite differences in the DFT code, 7 runs (231 to 246 atoms): 837 to 12,722 s each on 16 vCPUs (AMD EPYC, Intel Xeon).", "r²SCAN+rVV10 force constants by finite differences in the DFT code, 2 runs (2 to 15 atoms): 29 to 340 s each on 8 vCPUs (AMD EPYC)."]}